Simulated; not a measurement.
{"formula": "BaSrCaWO6", "space_group": "P-1", "property": "Seebeck coefficient against doping and temperature", "of": {"carriers": "electrons"}, "method": {"name": "Boltzmann equation at a constant relaxation time, on HSE06's bands with spin–orbit coupling, as our own script fitted them to its levels and r²SCAN's", "program": "The DFT code and BoltzTraP2 26.3.1", "known_error": "In our only tests with gaps over 1 eV in r²SCAN, on three oxides and TiCoSb, whose gaps reach 2.2 eV, it fell short of all 14 measured coefficients, typically by a third. Our checks add no k-points between the lines that a note describes, so a value can occasionally be off by several times what they show, above all where many bands cross near an edge, as in a supercell."}, "notes": ["Each mass is that of one parabolic band with as many electrons and the same conductivity or Seebeck coefficient.", "The values without an axis are for grains of all orientations side by side. In so low a symmetry the axes are the conductivity's principal ones, which are found anew at each doping and temperature.", "While one sign of carrier conducts, the coefficient depends on how the relaxation time changes with energy, and not on its length. The second set of values has scattering in proportion to the density of states, which in doped crystals missed measurements by more, nearly always falling short, and sometimes had the wrong sign.", "Doping only moves the Fermi level in the static crystal's bands, which is crude at 10²¹ per cm³. Phonon drag and polarons are left out, and whether the crystal can be so doped or so heated isn't calculated.", "The remaining notes are on the crystal's structure and ground state.", "In a wide-gap oxide of Ti, V, Nb, Ta, Mo or W, the gap in r²SCAN is typically 0 to 15% below the measured edge of absorption, by our tests."], "caution": "Some of these results are doubtful; see the notes after them.", "structure": {"cell": {"a": 5.884, "b": 5.885, "c": 8.31, "alpha": 90.38, "beta": 90.29, "gamma": 89.8}, "sites": [["Ba", "2i", 0.004, 0.5146, 0.7498], ["Sr", "2i", 0.498, 0.0227, 0.7505], ["Ca", "1a", 0, 0, 0], ["Ca", "1h", 0.5, 0.5, 0.5], ["W", "1b", 0, 0, 0.5], ["W", "1e", 0.5, 0.5, 0], ["O", "2i", 0.0675, -0.0166, 0.2731], ["O", "2i", 0.2053, 0.2516, 0.5217], ["O", "2i", 0.2432, 0.3003, 0.985], ["O", "2i", 0.2518, 0.7982, 0.5439], ["O", "2i", 0.3077, 0.7606, 0.9581], ["O", "2i", 0.4515, 0.5401, 0.2274]], "relaxed_in": "r²SCAN", "starting_structure": "a calculated one from the Materials Project"}, "values": {"net_doping_per_cm3": [1e+18, 1e+19, 1e+20, 1e+21], "seebeck_coefficient_microvolt_per_K": {"300 K": [-580, -383, -202, -76], "600 K": [-693, -495, -302, -134], "900 K": [-750, -552, -355, -170]}, "seebeck_coefficient_with_scattering_by_density_of_states_microvolt_per_K": {"300 K": [-500, -305, -130, -27], "600 K": [-608, -411, -220, -68], "900 K": [-672, -474, -279, -105]}, "seebeck_coefficient_by_axis_microvolt_per_K": {"best conducting": {"300 K": [-572, -375, -193, -71], "600 K": [-683, -486, -292, -127], "900 K": [-742, -544, -347, -164]}, "second": {"300 K": [-574, -378, -200, -82], "600 K": [-706, -508, -314, -140], "900 K": [-758, -560, -362, -174]}, "third": {"300 K": [-599, -402, -216, -75], "600 K": [-693, -495, -302, -135], "900 K": [-752, -554, -357, -173]}}, "conductivity_over_relaxation_time_1e18_per_ohm_m_s": {"300 K": [0.027, 0.27, 2.6, 22], "600 K": [0.023, 0.23, 2.3, 20], "900 K": [0.02, 0.2, 2.0, 17]}, "conductivity_over_relaxation_time_by_axis_1e18_per_ohm_m_s": {"best conducting": {"300 K": [0.035, 0.35, 3.3, 25], "600 K": [0.028, 0.28, 2.7, 22], "900 K": [0.022, 0.22, 2.2, 19]}, "second": {"300 K": [0.025, 0.24, 2.3, 23], "600 K": [0.022, 0.22, 2.2, 20], "900 K": [0.019, 0.19, 1.9, 18]}, "third": {"300 K": [0.022, 0.22, 2.3, 20], "600 K": [0.021, 0.21, 2.0, 18], "900 K": [0.018, 0.18, 1.7, 16]}}, "fermi_level_above_the_conduction_band_bottom_eV": {"300 K": [-0.1, -0.04, 0.03, 0.16], "600 K": [-0.27, -0.16, -0.03, 0.13], "900 K": [-0.48, -0.3, -0.12, 0.09]}, "conductivity_mass_in_electron_masses": {"300 K": [1.0, 1.0, 1.1, 1.3], "600 K": [1.2, 1.2, 1.2, 1.4], "900 K": [1.4, 1.4, 1.4, 1.6]}, "seebeck_mass_in_electron_masses": {"300 K": [2.0, 2.0, 2.1, 2.6], "600 K": [2.4, 2.4, 2.4, 2.6], "900 K": [2.4, 2.4, 2.4, 2.5]}, "highest_power_factor_over_relaxation_time_1e10_W_per_m_K2_s": {"300 K": 14, "600 K": 36, "900 K": 50}, "doping_at_that_power_factor_per_cm3": {"300 K": 5e+20, "600 K": 8e+20, "900 K": 1e+21}, "seebeck_coefficient_at_that_power_factor_microvolt_per_K": {"300 K": -107, "600 K": -146, "900 K": -170}, "gap_of_these_bands_eV": 4.49}, "ground_state": {"method": "r²SCAN", "program": "dft", "energy_above_hull_meV_per_atom": 14, "magnetic_order": "none"}, "notes_on_the_results": {"notes": ["The bands are r²SCAN's, corrected by a fit to HSE06's own levels at 40 k-points. Near the edges the fit misses a point that is left out of it by about 2 meV, on average.", "The bands have a gap of 4.49 eV, against a gap of 3.47 eV in r²SCAN with spin–orbit coupling.", "Within 0.3 eV of their bottom, the conduction bands have minima at Γ (one valley), at the zone-boundary point k = (0.5, 0.5, 0) (one valley, 0.01 eV higher), at the zone-boundary point k = (0.5, 0.5, 0) (one valley, 0.08 eV higher), at the zone-boundary point k = (0, 0, 0.5) (one valley, 0.17 eV higher) and further off at other points. Here k is in the reciprocal axes of the conventional cell. Valleys with a barrier of under 15 meV between them count as one. Where two bands cross, the interpolation can make the crossing look like a valley.", "The sums count the calculated bands' states within 1.2 eV of the band edges, with BoltzTraP2's limit on the Fermi function's argument (fd._FD_XMAX) set to 60. For the second set, our script finds the mean squared velocity at each energy in bins of 0.005 meV, on up to eight randomly shifted k-meshes.", "BoltzTraP2 interpolated the bands from 1,149 k-points that symmetry leaves distinct, and misses further points near the edges by about 1 meV. The crystal's lattice planes lie up to 8.3 Å apart, so each k-point near a band edge was put on a line of 12 across the zone, at right angles to those planes. As a check, the sums were repeated with lines of half as many, and with a Fourier series that is smoother from one line to the next, each time with other random shifts. That changes the given tables of Seebeck coefficients and conductivities by 1% or less, with a coefficient's size taken as at least 86 μV/K and at most 500.", "The highest power factor is sought among the dopings of 10¹⁷ to 10²¹ per cm³ that give the coefficient the carriers' own sign, and leave the Fermi level within 0.5 eV of the gap. At 900 K it is still rising at one of those limits."]}, "run_times": {"this_property": ["r²SCAN+SOC single point with band energies, 7 runs (20 atoms, 36 k-points): from 32 s (bands at 10 k-points) to 1.9 min (bands at 95 k-points) on 16 vCPUs (Intel Xeon), summing to 8.0 min.", "Gaussian-process model of a hybrid's correction to the bands, 3 runs: 5 to 11 s each on 4 vCPUs (Intel Xeon), summing to 22 s.", "HSE06+SOC single point with band energies, 3 runs (20 atoms, 18 k-points, light settings): from 1.9 min (bands at 9 k-points) to 2.4 min (bands at 12 k-points) on 32 vCPUs (Intel Xeon), summing to 6.7 min.", "r²SCAN+SOC single point with band energies, 9 runs (20 atoms, 36 k-points, bands at 88 k-points): 53 s to 2.6 min each on 16 vCPUs (Intel Xeon), summing to 17 min.", "BoltzTraP2, band interpolation and Boltzmann transport, 3 runs (20 atoms, 23 bands): from 59 s (606 irreducible k-points) to 73 s (1,149 irreducible k-points) on 4 vCPUs (AMD EPYC), summing to 3.2 min.", "BoltzTraP2, band interpolation and search for valleys (20 atoms, 23 bands, 363 irreducible k-points): 8 s on 4 vCPUs (AMD EPYC).", "Together these used 10 vCPU-hours."]}}